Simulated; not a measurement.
{"formula": "Ba3SnTeS4", "space_group": "Cmcm", "property": "point defect", "of": {"defect": "Te vacancy"}, "method": {"name": "r²SCAN+rVV10 supercell at one k-point, searched from several starting structures in PBEsol, corrected for its size, and set against HSE06's band edges", "program": "VASP 6.6.1, with our DFT code for the band edges and the permittivity, and pydefect 0.10.1 for the correction", "known_error": "Seven anion vacancies' levels were 0.6 eV from measured ones on average; formation energies were 0.5 eV off for Schottky and Frenkel pairs, nearly all in halides, and a like calculation of neutral oxygen vacancies was 0.8 eV off."}, "notes": ["Charges from +2 to 0 were calculated, in a supercell of 54 atoms whose images lie 9.8 Å apart. There, at one mean-value k-point, away from Γ, VASP relaxed seven defect structures with PBEsol, and then, with r²SCAN+rVV10, the best at each charge that the defect held. A relaxation stops, often at its first step in the second functional, once it is predicted to gain under 4 meV more in the first or 8 meV in the second, and that gain is counted. One that runs out of steps may have up to 50 meV left. The size correction (after Kumagai and Oba) uses a static permittivity of 13 to 27 by axis.", "The remaining notes are on the crystal's structure and ground state.", "The gap in r²SCAN+rVV10 is typically 20 to 30% too narrow, by our tests.", "With spin–orbit coupling a gap in r²SCAN+rVV10 is usually too narrow, so it needn't be nearer the real one than the gap without."], "caution": "Some of these results are doubtful; see the notes after them.", "values": {"host_band_gap_eV": 2.76, "stable_charges": [2, 0], "further_charges_may_be_stable": true, "transition_levels": [{"charges": "+2/0", "above_valence_band_eV": 0.72, "below_conduction_band_eV": 2.04}], "formation_energy_with_fermi_level_at_valence_band_top_eV": {"+2": -0.53, "0": 0.9}, "formation_energy_with_fermi_level_in_mid_gap_eV": 0.9, "growth_for_these_energies": {"favours_the_defect": "most", "chemical_potentials_from_elements_at_0_K_eV": {"Te": -0.33}, "in_equilibrium_with": ["the phases into which the crystal would decompose, in its place", "solid BaS from the Materials Project", "solid Ba₇Sn₃S₁₃ from the Materials Project", "solid Ba₂SnTe₂S₂ (structure by analogy)", "solid BaSnS₂ from the Materials Project"]}, "opposite_growth": {"chemical_potentials_from_elements_at_0_K_eV": {"Te": -0.03}, "in_equilibrium_with": ["the phases into which the crystal would decompose, in its place", "solid BaS from the Materials Project", "solid Ba₇Sn₃S₁₃ from the Materials Project", "solid Ba₂SnTe₂S₂ (structure by analogy)", "solid BaTe₃ from the Materials Project"], "adds_to_formation_energy_eV": 0.3}}, "structure": {"cell": {"a": 6.968, "b": 16.442, "c": 9.795}, "sites": [["Ba", "4c", 0, 0.0498, 0.25], ["Ba", "8f", 0, 0.3456, 0.0164], ["Sn", "4c", 0, 0.8162, 0.25], ["Te", "4c", 0, 0.504, 0.25], ["S", "8f", 0, 0.1068, 0.5475], ["S", "8g", 0.2264, 0.2313, 0.25]], "relaxed_in": "r²SCAN+rVV10", "starting_structure": "a calculated one from the Open Quantum Materials Database"}, "ground_state": {"method": "r²SCAN+rVV10", "program": "our DFT code", "energy_above_hull_meV_per_atom": 10, "magnetic_order": "none"}, "notes_on_the_results": {"notes": ["Aligned by the mean electrostatic potential, HSE06's valence-band top lies 0.31 eV below r²SCAN+rVV10's, and its conduction-band bottom 0.21 eV above r²SCAN+rVV10's, whose gap is 2.23 eV with the supercell's settings. These values leave out spin–orbit coupling, which narrows the ground state's gap by 0.13 eV. Unless it is said below, a deep level stays put while those edges move, so its depth changes by that edge's shift.", "The level (+2/0) takes more than one electron at once (negative U), and there the charge +1 lies 0.96 eV higher with its electron self-trapped (and its self-interaction taken out).", "At a charge of +2, its 6 nearest Ba (at first 3.47 to 3.60 Å away) move about 0.2 Å outwards, and its 2 nearest S (at first 4.19 Å away) move about 0.2 Å inwards. At a charge of 0, one S atom nearby moves 4.1 Å, into the empty site, and then has 6 Ba at 3.28 to 3.68 Å and 1 S at 3.98 Å.", "These energies put the crystal 10 meV per atom above its competing phases of other formulas, which is within the functional's error, so it is taken as level with them, which narrows the chemical potentials' range or fixes them.", "At a charge of +2 at least one starting structure didn't settle, or rearranged the whole cell, and is left out. No run was made at a negative charge, since the search stops where PBEsol shows no level of the defect's own for more electrons, so such a state isn't ruled out. Not every starting structure settled in the search for a distortion that traps an electron at a charge of +2, so a lower state at a charge of +1 may have been missed.", "These further numbers aren't settled. The distortion that traps the electron costs 1.10 eV, so that its light would peak at 0.58 eV. At a charge of +1 the search for a trapped electron found one that is bound by 1.51 eV, but its level reached the gap's other edge, where this method can't follow it. The distortion that traps the electron costs 1.16 eV, so that its light would peak at 0.09 eV.", "With the Fermi level at the valence-band top, the formation energy is 1.15 eV at a charge of +1. By these runs that charge is never stable.", "With the Fermi level less than 0.27 eV above the valence-band top its energy is below zero, so it would form until it had pushed the Fermi level back.", "At a charge of 0 it has in effect become S on Te's site beside a vacancy of S. No barrier to that change was calculated, so a plain vacancy may persist, with other levels. Only the nearest neighbours are listed, so longer bonds may be left out. HSE06 often makes so wide a gap too narrow, by a few tenths of an eV or, in the widest, by over 2 eV, so levels may lie further from one edge or both than is given, and one just inside the true gap may be missed. The edges' error also passes into the formation energies of charged states, and of those with a shallow or localised carrier."]}, "run_times": {"this_property": ["Our DFT code, r²SCAN single point, 2 runs (18 atoms): 21 s (72 k-points) and 22 s (24 k-points) on 4 vCPUs (AMD EPYC).", "Our DFT code, r²SCAN single point with band energies (18 atoms, 24 k-points, bands at 49 k-points): 18 s on 16 vCPUs (AMD EPYC).", "Our DFT code, r²SCAN single point with band energies (18 atoms, 24 k-points, bands at 8 k-points): 21 s on 4 vCPUs (AMD EPYC).", "Our DFT code, HSE06 single point (18 atoms, 32 k-points): 1.9 min on 32 vCPUs (Intel Xeon).", "Our DFT code, r²SCAN single point with band energies (18 atoms, 45 k-points, bands at 4 k-points): 22 s on 4 vCPUs (Intel Xeon).", "Our DFT code, r²SCAN DFPT Γ-point phonons, permittivity and Born charges with their ground state (18 atoms, 36 k-points, further k-points of its own for the field's response): 56 s on 16 vCPUs (AMD EPYC).", "Our DFT code, r²SCAN DFPT Γ-point phonons with their ground state (18 atoms, 120 k-points): 73 s on 16 vCPUs (AMD EPYC).", "pydefect, finite-size charge corrections, 14 runs: 2 to 10 s each on 4 vCPUs (AMD EPYC), summing to 46 s.", "Its runs, timed or not, include those on the perfect crystal, and any on an element, but not those behind its hull of competing phases."]}}